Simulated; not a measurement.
{"formula": "MnCu5", "space_group": "Cmmm", "property": "optical response and colour of a metal", "method": {"name": "r²SCAN", "program": "dft", "known_error": "In our tests on 21 metals, its reflectance near 633 nm missed the measured one by 4 percentage points in the median, but by 19 to 28 in copper, TiN and AuAl₂, and in an earlier test by 38 in VN."}, "notes": ["The spectrum is that of independent particles, without local fields or spin–orbit coupling. The free electrons' damping isn't calculated, but taken as 0.1 eV. The transitions between bands are smeared by 0.1 eV, and their lifetimes, which would smooth peaks and dips, are left out.", "A reflectance is a flat surface's at normal incidence, and the colour is that of its mirror reflection in daylight. They and ε are means over polarisations. The film is free-standing and has that mean ε, and the sunlight is AM1.5G. The sphere is far smaller than the wavelength, and a value for a range is a mean over photon energy. The dip is the lowest clear local minimum from 390 to 750 nm, and its place is only rough.", "r²SCAN puts the filled d bands of Cu too high, so any transitions from them begin too low, in a true metal by some tenths of an eV. These are the figures of the magnetic order that is given, and can change much with that order. The plasma energy and colour can be far off if the moments are false.", "The lowest plasmon is taken as the first energy at which ε₁ rises through zero with an ε₂ under 2, or under 5 if that zero is sharp. The strongest peak of energy loss can lie far higher. Over 8 eV ε₁ often grazes zero, so the plasmon can be many eV wide, and another zero could have counted. Its energy hasn't been tested against measurement.", "The remaining notes are on the crystal's structure and ground state.", "A non-collinear magnetic order, of which none was calculated, may be lower.", "r²SCAN can give a metal moments that are too large, or that the real one lacks, and can choose the wrong order."], "structure": {"cell": {"a": 3.653, "b": 10.893, "c": 3.624}, "sites": [["Mn", "2a", 0, 0, 0], ["Cu", "2c", 0.5, 0, 0.5], ["Cu", "4i", 0, 0.3315, 0], ["Cu", "4j", 0, 0.1695, 0.5]], "relaxed_in": "r²SCAN", "starting_structure": "a calculated one from the Alexandria database"}, "values": {"unscreened_plasma_energy_of_free_electrons_eV": 7.24, "least_unscreened_plasma_energy_over_polarisations_eV": 6.92, "polarisation_of_plasmon_and_onset": "none, as they are those of the mean ε", "lowest_plasmon_eV": 10.8, "interband_onset_eV": null, "reflectance_percent": {"450 nm": 53, "550 nm": 52, "633 nm": 57, "650 nm": 60}, "permittivity_at_633_nm": {"ε1": -5.6, "ε2": 12}, "dip_in_reflectance": {"wavelength_nm": 520, "reflectance_percent": 51}, "interband_ε2": {"0.5 eV": 45, "0.75 eV": 22, "1 eV": 12, "1.25 eV": 10, "1.5 eV": 11, "2 eV": 11, "3 eV": 15, "5 eV": 5.5}, "plasmonic_quality_−ε1/ε2_at_633_nm": 0.48, "colour_CIELAB": {"L*": 78, "a*": 4, "b*": -1, "C*": 5}, "sunlight_absorbed_by_an_opaque_piece_percent": 30, "daylight_through_a_10_nm_film_percent": 32, "width_of_hyperbolic_range_eV": 0.0, "absorption_of_a_small_sphere_in_water_um2_per_um3": {"400 to 700 nm": 19, "700 to 1350 nm": 4.5}, "mean_interband_ε2_from_800_to_2500_nm": 17}, "ground_state": {"method": "r²SCAN", "program": "dft", "energy_above_hull_meV_per_atom": 25, "magnetic_order": "ferromagnetic"}, "notes_on_the_results": {"notes": ["The free electrons' plasma energy is 7.24 eV (7.3 along a, 6.9 along b and 7.5 along c). With the transitions between bands, the lowest plasmon lies at 10.80 eV, where the mean ε₁ rises through zero and ε₂, with the free electrons' part, is 1.6.", "Up to 8 eV, the mean ε₂ of the transitions between bands has a local peak of 16 at 2.9 eV. It is already over 1 at 0.3 eV, the lowest energy that is looked at, so no onset is given. A clear window, in which it stays under 1 just above the plasmon, is looked for only where the plasmon lies under 5 eV.", "At 633 nm, depending on the polarisation, it reflects 60% along a, 55% along b and 57% along c, a contrast of 4 points by the unrounded values.", "The absorption of a small sphere of it in water has no strong, clear peak between 0.5 and 5 eV, but rises to 89 μm² per μm³ by 5 eV. The sphere's plasmon needs ε₁ near −3.5 and a small ε₂."]}, "run_times": {"this_property": ["r²SCAN single point with independent-particle optics (6 atoms, 1,536 k-points, 89 bands, k·p interpolation between the k-points, spin-polarised): 1.7 min on 16 vCPUs (Intel Xeon)."]}}